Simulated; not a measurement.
{"formula": "BiSn3S6", "space_group": "P2_1/m", "property": "Mössbauer parameters", "of": {"nucleus": "119Sn"}, "method": {"name": "r²SCAN+rVV10", "program": "dft", "known_error": "In our tests its isomer shifts missed 27 measured ones by 0.12 mm/s on average, and its splittings were typically a quarter off, and too large for tin(II)."}, "notes": ["The parameters are for atoms at rest. Velocities are for the γ ray of 23.87 keV. The splitting has the sign of eQVzz, for the excited level's tabulated quadrupole moment Q of −132 mb (Stone, IAEA, INDC(NDS)-0833, 2021). A site's number counts its element's sites in the structure's order.", "The isomer shift is against CaSnO₃ or SnO₂, from the density at the nucleus by a straight line that is fitted to the measured shifts of 27 sites. How well it ranks similar crystals hasn't been tested.", "Spin–orbit coupling is left out, which can move the gradients at and beside Bi and Sn. In our tests it moved some heavy elements' by next to nothing, and Bi's in Bi₂Se₃ by over half.", "Where the asymmetry is near 1, the signs and Vzz's axis say little."], "structure": {"cell": {"a": 10.108, "b": 3.8, "c": 12.986, "beta": 101.24}, "sites": [["Bi", "2e", 0.1732, 0.25, 0.4619], ["Sn", "2e", 0.3515, 0.25, 0.9288], ["Sn", "2e", 0.5818, 0.25, 0.6841], ["Sn", "2e", 0.9436, 0.25, 0.2046], ["S", "2e", 0.037, 0.25, 0.6377], ["S", "2e", 0.1044, 0.25, 0.9387], ["S", "2e", 0.2345, 0.25, 0.2615], ["S", "2e", 0.6046, 0.25, 0.9291], ["S", "2e", 0.6382, 0.25, 0.487], ["S", "2e", 0.6847, 0.25, 0.2087]], "relaxed_in": "r²SCAN+rVV10", "starting_structure": "a calculated one from the Alexandria database"}, "values": {"sites": {"Sn1": {"isomer_shift_mm_per_s": 1.23, "quadrupole_splitting_mm_per_s": 0.46, "Vzz_1e21_V_per_m2": -5.2, "asymmetry": 0.59, "Vzz_axis": "along a (towards a neighbouring S)"}, "Sn2": {"isomer_shift_mm_per_s": 3.45, "quadrupole_splitting_mm_per_s": 0.82, "Vzz_1e21_V_per_m2": -8.88, "asymmetry": 0.86, "Vzz_axis": "at 53° to its shortest bond (to S)"}, "Sn3": {"isomer_shift_mm_per_s": 2.59, "quadrupole_splitting_mm_per_s": -0.31, "Vzz_1e21_V_per_m2": 3.65, "asymmetry": 0.37, "Vzz_axis": "at 37° to its shortest bond (to S)"}}, "mean_isomer_shift_mm_per_s": 2.42}, "ground_state": {"method": "r²SCAN+rVV10", "program": "dft", "energy_above_hull_meV_per_atom": 67, "magnetic_order": "none"}, "notes_on_the_results": {"notes": ["By Löwdin's projections, Sn1's valence shell holds 1.20 s and 1.97 p electrons, of which the p orbital along the axis of Vzz holds 0.67 electrons, and the two across it 0.65 each on average; Sn2's valence shell holds 1.82 s and 1.71 p electrons, of which the p orbital along the axis of Vzz holds 0.66 electrons, and the two across it 0.53 each on average; Sn3's valence shell holds 1.55 s and 1.83 p electrons, of which the p orbital along the axis of Vzz holds 0.59 electrons, and the two across it 0.62 each on average. These counts move charge from anions to cations, so they compare only between sites with like neighbours, and to about 0.03 electron. In our tests an imbalance of under 0.2 electron followed the gradient poorly. In a few test crystals an s electron was worth about +3.6 mm/s of shift, and a p electron −0.4."]}, "run_times": {"this_property": ["r²SCAN+rVV10 single point with electric field gradients, 2 runs (20 atoms): 25 s (180 k-points) and 40 s (400 k-points) on 16 vCPUs (AMD EPYC).", "r²SCAN+rVV10 single point (20 atoms, 180 k-points): 34 s on 16 vCPUs (AMD EPYC).", "Together these used 26 vCPU-minutes."]}}